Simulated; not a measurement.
{"formula": "FeAuO", "space_group": "Cm", "property": "orbital make-up of the electronic states", "method": {"name": "r²SCAN, with Löwdin's projections of the states", "program": "our DFT code", "known_error": "In our tests on 61 crystals, our DFT code and VASP agreed within 0.05 eV on a centre and 1 point on a share nine times in ten, but another choice of orbitals often changes a share by 10 to 60% of itself, and typically moves a centre by 0.1 eV, or by 0.3 for an early metal's d and 0.7 for a metal's p."}, "notes": ["Our DFT code projects the states on free atoms' orbitals, made orthogonal by Löwdin's method, and our own script averages over energy, so counts and shares are approximate.", "A shell's centre is the mean energy of the middle 80% of its filled states, over all its element's atoms, and its marks are the means around their 10% and 90% points. Its count includes its share of the bonds, so a formally empty shell has one too.", "What a shell has below the lowest energy that is counted, as in the 2s bands of N, O and F, is left out, so its count can be short.", "Energies are from the Fermi level, and states are counted down to −12 eV. A shell may have gaps between its marks, so its centre is a mean and needn't be a level. Weight in a distant band can pull a mark far out, and the centre too.", "Densities of states are of both spins, and are converged to about 5%, except beside narrow peaks and in dips. Those at the Fermi level are averaged over about 0.1 eV, so beside a steep edge they take in its tail.", "The rest of the states lies in shells that aren't named, such as most elements' outer s, or in no orbital, as between the atoms. Most metals' empty p shells aren't projected on, so their neighbours' counts and shares take in part of that weight.", "These states are calculated without spin–orbit coupling, which would split Au 5d.", "The remaining notes are on the crystal's structure and ground state.", "Without a U, r²SCAN can turn an insulating oxide or halide with moments into a metal.", "r²SCAN can give a metal moments that are too large, or that the real one lacks, and can choose the wrong order.", "r²SCAN puts the magnetic metals Cr, Fe and Co too low in energy beside many of their compounds, so this crystal's energy above the hull may be too high."], "caution": "The crystal's structure or ground state is in some doubt; see the notes after the results.", "structure": {"cell": {"a": 22.045, "b": 2.975, "c": 5.176, "beta": 93.99}, "sites": [["Fe", "2a", 0.0042, 0, 0.4961], ["Fe", "2a", 0.3666, 0, 0.5966], ["Fe", "2a", 0.5, 0, 0], ["Fe", "2a", 0.8668, 0, 0.129], ["Au", "2a", 0.165, 0, 0.2212], ["Au", "2a", 0.2732, 0, 0.9195], ["Au", "2a", 0.6653, 0, 0.7239], ["Au", "2a", 0.7712, 0, 0.4218], ["O", "2a", 0.0351, 0, 0.1788], ["O", "2a", 0.4141, 0, 0.952], ["O", "2a", 0.5333, 0, 0.6869], ["O", "2a", 0.9188, 0, 0.4673]], "relaxed_in": "r²SCAN", "starting_structure": "a calculated one from the Alexandria database"}, "values": {"filled_shells": {"Fe 3d": {"electrons_per_atom": 6.2, "centre_eV": -4.42, "lower_mark_eV": -7.5, "upper_mark_eV": -1.4}, "Au 5d": {"electrons_per_atom": 9.8, "centre_eV": -4.12, "lower_mark_eV": -6.1, "upper_mark_eV": -2.4}, "O 2p": {"electrons_per_atom": 5.1, "centre_eV": -5.85, "lower_mark_eV": -7.9, "upper_mark_eV": -2.6}}, "states_at_the_fermi_level_per_eV_per_atom": 0.5, "mean_states_per_eV_per_atom_in_ranges_from_the_fermi_level": {"−1.5 to 0 eV": 0.27, "−0.3 to 0 eV": 0.33, "0 to 0.3 eV": 0.63, "0 to 1.5 eV": 0.75}, "shares_at_the_fermi_level_percent": {"Fe 3d": 71, "O 2p": 7, "Au 5d": 5, "the rest": 17}, "states_at_the_fermi_level_per_eV_per_atom_of_its_element": {"Fe 3d": 1.07, "Au 5d": 0.075, "O 2p": 0.1}}, "ground_state": {"method": "r²SCAN", "program": "our DFT code", "energy_above_hull_meV_per_atom": 202, "magnetic_order": "ferrimagnetic"}, "notes_on_the_results": {"notes": ["Within 1.5 eV of the Fermi level the density of states, per eV and atom and averaged over about 0.1 eV, is highest (0.93) at +0.45 eV. Within 1.5 eV of the Fermi level it is lowest (0.15) at −1.15 eV.", "The remaining notes are on the crystal's structure and ground state.", "The crystal's relaxation began in space group Cm with 6 atoms in the primitive cell, and didn't keep that symmetry."]}, "run_times": {"this_property": ["Our DFT code, r²SCAN single point with density of states (24 atoms, 168 k-points, 858-point k-mesh for the density of states, spin-polarised): 15 min on 16 vCPUs (AMD EPYC)."]}}